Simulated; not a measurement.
{"formula": "NdOCl", "space_group": "P4/nmm", "property": "point defect", "of": {"defect": "interstitial Nd"}, "method": {"name": "DD-RSH-CAM supercell at one k-point, with the atoms held where r²SCAN left them after a search in PBEsol, and corrected for its size, with the 4f electrons of Nd held in the core, as many as Nd³⁺ has", "program": "VASP 6.6.1, with our DFT code for the band gap and the permittivities, and pydefect 0.10.1 for the correction", "known_error": "This sort of defect wasn't checked systematically, but donors' levels deeper than 0.1 eV were 0.4 eV from measured ones on average, and anion vacancies' 0.2 eV; any level at which the 4f shell of Nd gains or loses an electron is missing, and so is any charge that needs one."}, "notes": ["Charges from +3 to −3 were calculated, in a supercell of 48 atoms whose images lie 10.6 Å apart. There, at one mean-value k-point, away from Γ, VASP relaxed 20 defect structures with PBEsol, and then, with r²SCAN, the best at each charge that the defect held. A relaxation stops, often at its first step in the second functional, once it is predicted to gain under 4 meV more in the first or 8 meV in the second, and that gain is counted. One that runs out of steps may have up to 50 meV left. The size correction (after Kumagai and Oba) uses a static permittivity of 10.1 to 15.4 by axis.", "VASP then ran DD-RSH-CAM on seven of the defect's structures and on the perfect cell, with the atoms held. Those are the states that were stable in r²SCAN or might become so, and the hybrid hasn't tested any other charge. The valence-band top is the perfect cell's highest level, moved by r²SCAN's step from its k-point to the true top, and the gap of 7.2 eV is DD-RSH-CAM's by our DFT code. The 4f electrons of Nd are held in the core, so any band edge, level or trapping that they would bring is left out. DD-RSH-CAM's share of exact exchange falls from 100% at short range to 25% at long range, which is the inverse of the crystal's electronic permittivity, and is half way between at 0.4 Å.", "The remaining notes are on the crystal's structure and ground state.", "Nd is calculated as trivalent, with its 4f electrons held in the core, so their moment and levels are left out. Its PAW file is pslibrary's, regenerated with an added f projector that was set by agreement with VASP.", "The gap in r²SCAN is usually too narrow, but the 4f levels that are left out, above all Pr's and Tb's, can really lie inside a wide gap, and make the real one narrower still."], "caution": "Some of these results are doubtful; see the notes after them.", "values": {"host_band_gap_eV": 7.24, "stable_charges": [3, 2, 1, 0, -1, -2, -3], "transition_levels": [{"charges": "+3/+2", "above_valence_band_eV": 4.35, "below_conduction_band_eV": 2.89}, {"charges": "+2/+1", "above_valence_band_eV": 4.46, "below_conduction_band_eV": 2.78}, {"charges": "+1/0", "above_valence_band_eV": 5.56, "below_conduction_band_eV": 1.68}, {"charges": "0/-1", "above_valence_band_eV": 5.59, "below_conduction_band_eV": 1.65}, {"charges": "-1/-2", "above_valence_band_eV": 6.54, "below_conduction_band_eV": 0.7}, {"charges": "-2/-3", "above_valence_band_eV": 6.9, "below_conduction_band_eV": 0.34}]}, "structure": {"origin_choice": 2, "cell": {"a": 4.051, "c": 6.805}, "sites": [["Nd", "2c", 0.25, 0.25, 0.1739], ["O", "2a", 0.75, 0.25, 0], ["Cl", "2c", 0.25, 0.25, 0.6284]], "relaxed_in": "r²SCAN", "starting_structure": "a measured one from the Crystallography Open Database"}, "ground_state": {"method": "r²SCAN", "program": "our DFT code", "energy_above_hull_meV_per_atom": 0, "magnetic_order_without_4f_moments": "none"}, "notes_on_the_results": {"notes": ["As the Fermi level rises through the gap, the defect's charge goes from +3 to +2, then +1, then 0, then −1, then −2, then −3. (+3/+2) lies 4.35 eV above the valence-band top and 2.89 eV below the conduction-band bottom. (+2/+1) lies 4.46 eV above the valence-band top and 2.78 eV below the conduction-band bottom. (+1/0) lies 5.56 eV above the valence-band top and 1.68 eV below the conduction-band bottom. (0/−1) lies 5.59 eV above the valence-band top and 1.65 eV below the conduction-band bottom. (−1/−2) lies 6.54 eV above the valence-band top and 0.70 eV below the conduction-band bottom. (−2/−3) lies 6.90 eV above the valence-band top and 0.34 eV below the conduction-band bottom.", "Counting from the valence-band top, the study from r²SCAN's energies, in HSE06's gap of 6.1 eV, has (+3/+2) at 3.60 eV; (+2/+1) at 3.84 eV; (+1/0) at 4.88 eV; (0/−1) at 5.31 eV; (−1/−2) at 5.68 eV. That puts (+3/+2) 2.46 eV, (+2/+1) 2.23 eV, (+1/0) 1.18 eV, (0/−1) 0.75 eV and (−1/−2) 0.39 eV below HSE06's conduction-band bottom.", "At a charge of +3, it has 4 O at 2.30 to 2.68 Å and 3 Cl at 2.57 to 3.06 Å, and one Cl atom has moved 1.9 Å away from it. At a charge of +2, with one unpaired electron and 60% of the atoms' spin on one Nd, it has 4 O at 2.42 to 2.71 Å and 3 Cl at 2.61 to 3.07 Å, and one Cl atom has moved 2.0 Å away from it. At a charge of +1, with two unpaired electrons and 58% of the atoms' spin on one Nd, it has 4 O at 2.51 to 2.75 Å and 3 Cl at 2.64 to 3.10 Å, and one Cl atom has moved 2.1 Å away from it. At a charge of 0, with one unpaired electron and 56% of the atoms' spin on one Nd, it has 4 O at 2.56 to 2.77 Å, 3 Cl at 2.67 to 3.15 Å and 3 Nd at 3.10 Å, and one Cl atom has moved 2.2 Å away from it. At a charge of −1, it has 1 O at 2.51 Å, 1 Nd at 2.56 Å and 4 Cl at 2.69 to 2.82 Å.", "At a charge of −1, DD-RSH-CAM leaves a force of 1.8 eV/Å, net of any in the perfect cell, on an atom, so that state might gain up to some tenths of an eV by relaxing.", "Each charge's spin was chosen at a k-point that splits degenerate levels, and in PBEsol unless another came close there, so a higher one may be the true one. Only its likeliest places were calculated, so a lower one may have been missed. At a charge of +2, +1 and 0 it has pushed one Cl so far that it may have taken that atom's site, and left that atom as the interstitial. The two may then cost less apart. Only the nearest neighbours are listed, so longer bonds may be left out.", "In r²SCAN another spin lay about as low at a charge of 0 and −1. The hybrid wasn't run with that spin, so such a charge may be more stable than it seems here.", "The charges +2 and 0 are stable by 0.06 eV at most, which is within this method's error, so they may not all be stable. In our tests on nine oxides of Zn, Cd or main-group metals, DD-RSH-CAM's gap was always wider than the measured one, by 0.7 eV on average. So this gap may be too wide, and levels may lie nearer one edge or both than is given."]}, "run_times": {"this_property": ["Our DFT code, r²SCAN DFPT permittivity and Born charges with their ground state (6 atoms, 96 k-points, 384-point k-mesh for the field's response in a reduced basis, 864-point k-mesh for the sum of the electric susceptibility): 85 s on 4 vCPUs (AMD EPYC).", "Our DFT code, RPA@r²SCAN dielectric matrix at one q-point with its ground state (6 atoms, 4 k-points, 1,003 empty bands, 150 eV screening cutoff): 9 s on 16 vCPUs (AMD EPYC).", "Our DFT code, DD-RSH-CAM single point (6 atoms, 75 k-points): 12 s on 16 vCPUs (AMD EPYC).", "Our DFT code, DD-RSH-CAM's screened stand-in single point with band energies (6 atoms, 75 k-points, bands at 5 k-points): 58 s on 16 vCPUs (Intel Xeon).", "Our DFT code, r²SCAN single point (6 atoms, 96 k-points): 6 s on 4 vCPUs (AMD EPYC).", "Our DFT code, HSE06 single point with band energies (6 atoms, 75 k-points, bands at 5 k-points): 35 s on 16 vCPUs (AMD EPYC).", "Our DFT code, r²SCAN single point with band energies (6 atoms, 245 k-points, bands at 4 k-points): 8 s on 4 vCPUs (AMD EPYC).", "Our DFT code, r²SCAN DFPT Γ-point phonons, permittivity and Born charges with their ground state (6 atoms, 96 k-points, 384-point k-mesh for the field's response in a reduced basis, 864-point k-mesh for the sum of the electric susceptibility): 1.7 min on 4 vCPUs (Intel Xeon 6975P-C).", "pydefect, finite-size charge corrections, 30 runs: 2 to 3 s each on 4 vCPUs, summing to 65 s.", "Its runs, timed or not, include those on the perfect crystal, and the semilocal search for the defect's structures."]}}